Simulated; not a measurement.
{"material": "amorphous Ta₈₇Al₁₃ oxide", "family": "amorphous high-κ oxides", "design": {"base": "Ta", "second": "Al", "second_percent": 13, "third": null, "third_percent": 0, "fourth": null, "fourth_percent": 0, "nitrogen": 0}, "nominal_atomic_percent": {"Al": 3.86, "O": 70.33, "Ta": 25.82}, "method": "The learned potential PET-MAD-S 1.6 cooled 6 melts of about 101 atoms (starting temperature 4200 to 4400 K) at 92 to 98 K/ps, with its pressure corrected to DFT's, to 45% of their starting temperature, and then to 300 K in a few ps. r²SCAN+rVV10 then relaxed each glass's atoms and volume at 0 K. Springs kept the hot anions from pairing. So fast a quench leaves more disorder than a real glass has, and the composition may really crystallise or unmix. VASP then calculated the cells in r²SCAN+rVV10 at one k-point, without spin. A cell counts as relaxed if no force is over 0.15 eV/Å. A learned potential proposes how the ions follow a strain or a field, and directions in which it slides are pinned. That can leave one cell's modulus a fifth too high. The moduli are Voigt's averages, an upper bound. Neighbours are counted within 1.32 times the cation's usual distance to its three nearest anions, and their means are over the cations. The mean bond length averages each kind of bond's median. The formation energy is from the elements' crystals and molecules, whose runs had their own cutoff and k-meshes, with no correction. The electrons' responses are plain r²SCAN's. The spectrum is of independent electrons on a finer mesh, with the empty bands raised by HSE06's shift. Tauc's line is fitted where α is 30,000 to 200,000 per cm, and no gap is given where it ends well below the cells' lowest transitions. The index is at 633 nm, from ε∞ in a finite field, with that spectrum's dispersion.", "check_against_measurements": {"summary": "Against measurements on dense films and bulk glasses of oxides and oxynitrides, this method's mean error, and its root-mean-square error in a change, were: density 1% low and 5% (45 cases); Young's modulus 18% low and 21% (29 cases); index 1% high and 3% (34 cases); dielectric constant κ 3% low and 37% (76 cases); Tauc gap 13% low and 23% (31 cases, and 1 with no value). Over amorphous materials of all sorts, they were 1% high and 2% for 50 bond lengths, and 1% high and 13% for 53 coordination numbers. No formation energy or thermal conductivity was compared.", "properties": {"density": {"bar": "met", "least_change_taken_as_resolved": "12%"}, "Young's modulus": {"bar": "missed, with an error in a change of 21% (23% among films), against a bar of 11% and 64% for predicting no change", "least_change_taken_as_resolved": "26%"}, "refractive index": {"bar": "missed, with an error in a change of 4.1% among films, against a bar of 3.5% and 19% for predicting no change", "least_change_taken_as_resolved": "7%"}, "dielectric constant κ": {"bar": "missed, with an error in a change of 37% (45% among films), against a bar of 15% and 90% for predicting no change", "least_change_taken_as_resolved": "57%"}, "Tauc gap": {"bar": "missed, with an error in a change of 23%, against a bar of 9% and 39% for predicting no change", "least_change_taken_as_resolved": "26%"}, "mean bond length": {"bar": "missed, with an error in a change of 2.7% among films, against a bar of 2% and 22% for predicting no change", "least_change_taken_as_resolved": "4%"}, "mean coordination number": {"bar": "missed, with an error in a change of 13% (15% among films), against a bar of 10% and 69% for predicting no change", "least_change_taken_as_resolved": "17%"}}}, "density_g_per_cm3": {"mean": 7.095, "standard_error": 0.106, "cells": 6}, "youngs_modulus_gpa": {"mean": 88.295, "standard_error": 3.648, "cells": 6}, "refractive_index": {"mean": 2.036, "standard_error": 0.019, "cells": 4}, "static_dielectric_constant": {"mean": 15.618, "standard_error": 0.345, "cells": 4}, "tauc_gap_ev": {"mean": 4.715, "standard_error": 0.042, "cells": 4}, "mean_coordination": {"mean": 5.372, "standard_error": 0.04, "cells": 6}, "mean_bond_length_angstrom": {"mean": 1.937, "standard_error": 0.004, "cells": 6}, "formation_energy_ev_per_atom": {"mean": -3.033, "standard_error": 0.006, "cells": 6}, "reuss_lower_bound_on_youngs_modulus_gpa": 76.199, "neighbours": {"Al": {"O": {"number": 4.25, "median_distance_angstrom": 1.767}}, "O": {"Al": {"number": 0.239, "median_distance_angstrom": 1.767}, "Ta": {"number": 2.031, "median_distance_angstrom": 1.957}}, "Ta": {"O": {"number": 5.545, "median_distance_angstrom": 1.957}}}, "spectrum": {"note": "Near and below the gap it includes the defect states that so fast a quench leaves.", "photon_energy_ev": [3.7, 4.2, 4.7, 5.2, 5.7, 6.2, 6.7, 7.2, 7.7], "epsilon_2": [0.0, 0.0, 0.024, 0.56, 2.106, 4.079, 5.048, 5.074, 4.78]}, "notes_on_the_results": {"remarks": ["HSE06's highest filled and lowest empty levels at Γ, which may be a defect's, lie 4.78, 4.62, 4.49, 4.63 eV apart in the cells. It puts the six levels on each side of the gap 1.06 eV further apart, on average, than r²SCAN does.", "Tauc's line is fitted to the cells' mean r²SCAN spectrum of independent electrons, raised by that much, where α is 30,000 to 200,000 cm⁻¹. α first reaches 10,000 cm⁻¹ at 4.90 eV and 100,000 cm⁻¹ at 5.40 eV.", "The cells' own indices are 2.023, 2.005, 2.091, 2.024, and those cells' mean density is 7.068 g/cm³."]}, "run_times": ["melt and quench on the learned potential PET-MAD-S 1.6 (with VASP's single points, to correct its pressure), 6 runs (101 atoms): 6,665 to 11,068 s each on 4 vCPUs (AMD EPYC).", "r²SCAN+rVV10 relaxation in VASP, 6 runs (101 atoms): 351 to 1,124 s each on 16 vCPUs (AMD EPYC, Intel Xeon).", "r²SCAN response to a field in VASP, 4 runs (101 atoms): 951 to 2,588 s each on 16 vCPUs (AMD EPYC, Intel Xeon).", "r²SCAN+rVV10 force constants in VASP, 4 runs (101 atoms): 504 to 689 s each on 16 vCPUs (AMD EPYC, Intel Xeon).", "r²SCAN+rVV10 elastic constants in VASP, 6 runs (101 atoms): 772 to 2,433 s each on 16 vCPUs (AMD EPYC, Intel Xeon).", "HSE06 levels in VASP, 4 runs (101 atoms): 298 to 410 s each on 16 vCPUs (AMD EPYC).", "r²SCAN optical spectrum in VASP, 4 runs (101 atoms): 639 to 855 s each on 16 vCPUs (AMD EPYC, Intel Xeon)."]}